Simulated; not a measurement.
{"formula": "C12H12CoO6", "space_group": "P2_1/c", "property": "magnetic ground state among collinear orders", "method": {"name": "r²SCAN+rVV10", "program": "dft", "known_error": "On insulators without a U in our tests, it told rightly whether a magnet has a net moment or is an antiferromagnet in 124 of 135, missed measured ordered moments by 0.4 μB on average, and gave an order to 9 of 22 that really have none. Its competing phases and elements may have used one too. Put on one zero, their energies agreed within 0.13 meV per atom in nine of ten, but about one magnetic run in fifty ended in another state."}, "notes": ["The moments are spins alone, and a site's is that within a sphere whose radius is about 0.4 of its atom's shortest bond.", "A label such as O3 counts that element's sites, in the structure's order.", "Without a U, the gap in r²SCAN+rVV10 of a compound with moments on an open d shell can be several times too narrow."], "caution": "Some of these results are doubtful; see the notes after them.", "structure": {"cell": {"a": 12.81, "b": 6.241, "c": 7.226, "beta": 92.92}, "sites": [["Co", "2a", 0, 0, 0], ["H", "4e", 0.0731, 0.1216, 0.6245], ["H", "4e", 0.081, 0.1083, 0.4089], ["H", "4e", 0.2429, 0.0771, 0.1129], ["H", "4e", 0.297, 0.6094, 0.2086], ["H", "4e", 0.3657, 0.2169, 0.4623], ["H", "4e", 0.4592, 0.6549, 0.1498], ["C", "4e", 0.1453, 0.7499, 0.7531], ["C", "4e", 0.2532, 0.7424, 0.6939], ["C", "4e", 0.2941, 0.5618, 0.6264], ["C", "4e", 0.399, 0.535, 0.5641], ["C", "4e", 0.4251, 0.1594, 0.9792], ["C", "4e", 0.4763, 0.6941, 0.5836], ["O", "4e", 0.0764, 0.2084, 0.5131], ["O", "4e", 0.0881, 0.5829, 0.7377], ["O", "4e", 0.114, 0.5747, 0.3181]], "relaxed_in": "r²SCAN+rVV10", "starting_structure": "a measured one from the Crystallography Open Database"}, "values": {"magnetic_order": "ferromagnetic", "kind_of_order_is_decided_in_this_method": false, "net_moment_μB_per_formula_unit": 3.0, "magnetisation_T": 0.12, "site_moments_μB": {"Co": 2.59, "O3": 0.04}, "list_of_orders": [{"order": "spins opposed in none of the Co–Co pairs at 4.77 Å, none at 6.24 Å and all at 12.81 Å", "energy_meV_per_magnetic_atom": -0.1}, {"order": "parallel spins", "energy_meV_per_magnetic_atom": 0}, {"order": "spins opposed in half of the Co–Co pairs at 4.77 Å, all at 6.24 Å and all at 12.81 Å", "energy_meV_per_magnetic_atom": 0.2}, {"order": "spins opposed in half of the Co–Co pairs at 4.77 Å, none at 6.24 Å and all at 12.81 Å", "energy_meV_per_magnetic_atom": 0.2}, {"order": "spins opposed in all of the Co–Co pairs at 4.77 Å, none at 6.24 Å and all at 12.81 Å", "energy_meV_per_magnetic_atom": 0.5}]}, "ground_state": {"method": "r²SCAN+rVV10", "program": "dft", "energy_above_hull_meV_per_atom": 164}, "notes_on_the_results": {"notes": ["By their coarse meshes of k-points, the list's energies can be several meV off.", "The lowest orders that were compared lie within 1 meV per magnetic atom of each other, so in this method the crystal would order only below about 10 K, if at all, unless other pairs of spins couple more strongly.", "Its volume ends 6% smaller than in the measured structure from which it began.", "The magnetic order is undecided, since the lowest states are too close to rank with confidence. One of them has opposed spins and no net moment, and the values are for another.", "This is the lowest state found from 11 collinear starts. The list's distances and energies, per Co, are from rougher runs with fewer k-points, on the structure relaxed from parallel spins. With the full k-points, and relaxed only where that promised a gain, the best other state lies within 0.1 meV per Co of it. In the rougher runs, an opposed order at +0.5 meV per Co has a gap in r²SCAN+rVV10 that is 0.13 eV wider than parallel spins'. The list leaves out further states, from +0.4 up."]}}